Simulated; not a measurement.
{"material": "amorphous SiO₂/largely crystalline HfO₂ with an oxide layer of Ta", "family": "dipole layers between amorphous silica and largely crystalline hafnia", "design": {"dopant": "Ta", "codopant": null, "share": 50}, "added_cations_1e14_per_cm2": {"Ta": 7.26}, "method": "Learned potentials made this structure. NEP89 quenched the two films, and PET-MAD relaxed them, and then, with every mass set to 25 u, melted the middle of the stack at 5000 K, held it at 3200 K for 4.5 ps, cooled it to 1400 K in 9 ps and then to 100 K, and relaxed it. r²SCAN at 500 eV (PAW, Γ point, dipole correction) then relaxed it for up to 12 steps, towards 0.12 eV/Å. Atoms tagged 0 stayed where the potentials put them, and those tagged 2 moved as one body. The undoped stacks' and crystalline oxides' values were calculated beforehand in the DFT code, with the same PAW files. A threshold shift is the vacuum step of a blank, which is the same stack with a layer of HfO₂, less this stack's.", "check_against_measurements": "This method missed its check: for six elements, differences between mean shifts were 0.32 V off, where 0.25 was allowed and predicting no change gives 0.44. That supports a large change's direction, and not its size. The other quantities are unchecked.", "limits": "There is no silicon channel, gate metal or fixed charge, and the layer was put at the interface by hand. The potentials have no explicit long-range electrostatics. PET-MAD's energies favour large dipoles more than r²SCAN's do, so it probably exaggerates differences between layers. The slab's free faces can set its gap. The melt's height is fixed by an assumed volume for each oxide, which the added thickness mostly repeats.", "note": "This is one small glass. Its step scatters from glass to glass by 0.6 to 1.2 V, depending on the layer, so only the mean of many is a prediction. A state's shares are as the DFT code divides it among the atoms, and another division would give other shares.", "zero_of_the_shifts": "The blank only adds HfO₂ to HfO₂, which should shift nothing, yet its vacuum step lies 0.26 ± 0.05 V from that of the stack with no layer, for an unknown cause. So the zero of these shifts is unsure by about that much, and those from the blank were mostly more negative than the measured ones. This layer's mean shift is negative from the blank and positive from the stack with no layer, so the calculation doesn't show which way it moves a threshold.", "threshold_shift_of_all_cells_V": {"mean": -0.119, "standard_error": 0.067, "cells": 127, "mean_from_the_stack_with_no_layer": 0.142}, "r2SCAN": {"vacuum_step_hafnia_less_silica_eV": -0.814, "slab_gap_eV": 3.541, "highest_filled_state_shares": {"O": 0.95, "Si": 0.0, "Hf": 0.05, "Ta": 0.0}, "lowest_empty_state_shares": {"O": 0.36, "Si": 0.01, "Hf": 0.02, "Ta": 0.6}, "threshold_shift_V": -0.731, "largest_force_left_eV_per_angstrom": 0.034, "dopants": {"Ta": {"effective_coordination_number": 4.85, "oxygen_bond_angstrom": 1.919, "share_of_its_oxygens_on_Si": 0.39, "share_of_its_oxygens_on_Hf": 0.39}}, "Si_O_Si_bridges": 42, "oxygens_on_one_Si": 12, "O_O_bonds": 0}, "structure_from_the_learned_potentials": {"cell_angstrom": [10.5, 10.5, 30.0], "elements": "O Si Si Si O O O Si O O O O O O O Si O O Si Si O O Si O O Si O O Si O Si O Si O Si O O O Si O O O O O Si Si O O O Si O O O O Si O O Si O O O O O Si O Si O Si Si Si O O O O O Hf O Hf O O Hf Hf Hf Hf Hf O O O Hf O O O O Hf O Hf O O O O O O O O O O O O O Hf O Hf Hf O Hf Hf O O O O Hf Hf O O O Hf O O Hf O Hf Hf Hf O O O Hf O O O O Hf O O O O O O Ta Ta O Ta O O O O O O Ta O O O Ta O Ta O Ta O O O O Ta", "tags": "1110101001101010110001001000111010000111111011110110101010000101001110101111211111112121212222212212122212221221222111112111222111222211221221211111111111111111111111111111", "positions_angstrom": [[1.477, 7.82, 13.46], [7.21, 8.693, 10.552], [3.081, 8.06, 13.6], [6.634, 8.382, 7.594], [5.537, 0.147, 13.093], [3.826, 2.789, 8.909], [5.78, 8.596, 11.349], [9.465, 2.589, 8.362], [0.504, 2.255, 7.898], [1.768, 2.553, 13.803], [0.087, 5.622, 12.812], [0.215, 10.23, 7.856], [5.441, 5.317, 11.44], [9.564, 5.928, 6.175], [3.492, 9.2, 12.491], [0.152, 10.073, 6.22], [6.652, 2.331, 15.099], [7.757, 4.167, 11.274], [8.408, 1.641, 5.926], [4.251, 2.934, 7.37], [5.741, 6.997, 7.596], [3.485, 8.385, 15.124], [5.97, 5.375, 7.517], [7.142, 5.053, 6.454], [4.114, 3.498, 13.093], [5.689, 0.572, 6.188], [8.088, 7.968, 7.051], [10.138, 7.206, 8.485], [10.409, 1.694, 10.928], [0.242, 3.13, 11.581], [6.307, 4.31, 10.5], [8.391, 1.663, 7.56], [4.267, 2.01, 10.318], [6.766, 9.087, 9.037], [2.854, 0.858, 6.233], [1.548, 0.157, 5.561], [4.211, 0.313, 5.518], [1.079, 0.931, 10.085], [9.785, 6.945, 10.051], [7.538, 1.853, 12.405], [3.01, 2.151, 11.34], [7.945, 9.874, 11.392], [10.361, 5.407, 10.275], [4.683, 4.481, 7.07], [0.129, 7.255, 12.773], [9.253, 10.358, 15.438], [3.247, 7.653, 19.185], [9.243, 2.094, 9.875], [3.076, 2.492, 6.308], [7.78, 3.433, 12.735], [8.2, 7.369, 10.365], [6.43, 4.784, 8.953], [0.097, 7.769, 11.212], [9.149, 4.119, 7.966], [2.61, 3.134, 12.556], [2.651, 0.53, 7.843], [2.171, 4.566, 11.853], [9.586, 7.378, 6.952], [9.504, 0.503, 5.527], [8.792, 3.213, 5.527], [6.974, 1.133, 5.337], [4.621, 0.406, 10.572], [6.045, 9.573, 6.682], [4.834, 9.85, 11.831], [5.433, 1.809, 7.224], [8.686, 4.574, 6.472], [9.928, 0.752, 12.128], [8.376, 0.456, 12.524], [0.564, 4.712, 11.575], [1.196, 0.878, 8.477], [5.618, 2.844, 10.646], [10.424, 8.464, 6.055], [8.495, 2.856, 21.075], [1.74, 5.219, 20.253], [3.227, 2.406, 19.256], [8.483, 6.749, 19.399], [10.216, 1.367, 22.848], [3.286, 3.97, 20.559], [6.683, 4.57, 16.672], [1.588, 0.052, 20.482], [5.042, 1.449, 19.134], [10.161, 4.117, 20.521], [10.224, 9.55, 20.473], [6.745, 9.491, 20.595], [6.716, 5.146, 24.236], [1.387, 2.774, 20.971], [4.967, 9.098, 24.601], [4.878, 5.242, 20.779], [4.967, 7.73, 23.131], [8.509, 5.325, 20.881], [3.212, 3.896, 22.651], [6.716, 6.614, 22.842], [10.219, 3.895, 22.654], [10.215, 5.144, 24.239], [3.214, 1.366, 22.845], [8.526, 1.308, 18.486], [4.963, 3.849, 24.601], [1.468, 9.095, 24.602], [8.422, 0.119, 20.367], [10.215, 6.614, 22.846], [4.958, 0.036, 20.652], [1.468, 3.848, 24.613], [1.465, 1.037, 24.663], [8.466, 1.041, 24.662], [6.801, 5.533, 19.104], [8.462, 6.293, 24.66], [6.723, 3.893, 22.653], [4.967, 1.039, 24.655], [4.101, 5.069, 18.282], [4.966, 2.48, 23.13], [6.723, 9.143, 22.648], [1.301, 1.634, 19.126], [1.465, 7.729, 23.128], [1.465, 6.291, 24.66], [8.466, 7.732, 23.128], [1.252, 6.891, 19.172], [10.09, 2.717, 19.081], [10.134, 8.105, 19.142], [4.833, 2.337, 17.182], [1.444, 8.027, 20.948], [10.216, 10.392, 24.234], [3.253, 9.284, 20.467], [6.842, 2.51, 19.073], [10.124, 5.588, 18.955], [3.218, 6.615, 22.846], [6.718, 10.395, 24.232], [10.218, 9.144, 22.647], [5.083, 2.705, 20.933], [6.842, 4.008, 20.552], [8.422, 8.079, 21.016], [1.465, 2.482, 23.137], [8.468, 2.484, 23.135], [3.215, 10.391, 24.232], [8.471, 3.849, 24.612], [10.44, 0.923, 15.241], [4.996, 7.998, 21.009], [3.215, 5.144, 24.237], [6.72, 1.366, 22.843], [8.795, 2.673, 16.854], [4.968, 6.292, 24.663], [8.469, 9.098, 24.604], [5.089, 6.668, 19.378], [3.215, 9.143, 22.646], [3.698, 1.386, 14.92], [6.732, 4.442, 13.627], [5.568, 10.137, 16.112], [9.255, 7.583, 13.55], [9.877, 8.875, 15.668], [5.45, 0.932, 14.824], [6.686, 8.899, 17.223], [7.017, 8.14, 15.304], [8.696, 7.391, 15.398], [10.31, 0.266, 18.7], [3.511, 10.126, 18.496], [4.397, 4.88, 15.227], [6.569, 10.468, 18.548], [3.929, 6.71, 13.234], [8.938, 3.405, 13.866], [8.069, 3.731, 15.594], [5.022, 7.92, 17.336], [8.892, 5.515, 15.629], [8.318, 10.457, 14.074], [4.927, 5.124, 13.301], [1.653, 2.292, 17.07], [1.766, 1.419, 15.486], [2.141, 10.229, 16.231], [4.906, 4.154, 16.863], [8.207, 7.606, 17.361], [1.741, 7.61, 17.268], [8.254, 0.031, 16.739], [6.698, 8.08, 19.14], [3.143, 8.775, 17.009]]}, "structure_after_r2SCAN": {"cell_angstrom": [10.5, 10.5, 30.0], "elements": "O Si Si Si O O O Si O O O O O O O Si O O Si Si O O Si O O Si O O Si O Si O Si O Si O O O Si O O O O O Si Si O O O Si O O O O Si O O Si O O O O O Si O Si O Si Si Si O O O O O Hf O Hf O O Hf Hf Hf Hf Hf O O O Hf O O O O Hf O Hf O O O O O O O O O O O O O Hf O Hf Hf O Hf Hf O O O O Hf Hf O O O Hf O O Hf O Hf Hf Hf O O O Hf O O O O Hf O O O O O O Ta Ta O Ta O O O O O O Ta O O O Ta O Ta O Ta O O O O Ta", "tags": "1110101001101010110001001000111010000111111011110110101010000101001110101111211111112121212222212212122212221221222111112111222111222211221221211111111111111111111111111111", "positions_angstrom": [[1.614, 8.1, 13.42], [7.291, 8.853, 10.561], [3.21, 8.362, 13.555], [6.634, 8.382, 7.594], [5.684, 0.424, 13.027], [3.826, 2.789, 8.909], [5.901, 8.776, 11.423], [9.465, 2.589, 8.362], [0.504, 2.255, 7.898], [1.878, 2.943, 13.74], [0.347, 5.834, 12.795], [0.215, 10.23, 7.856], [5.524, 5.566, 11.358], [9.564, 5.928, 6.175], [3.588, 9.501, 12.449], [0.152, 10.073, 6.22], [6.884, 2.669, 14.983], [7.816, 4.348, 11.196], [8.408, 1.641, 5.926], [4.251, 2.934, 7.37], [5.741, 6.997, 7.596], [3.694, 8.734, 15.04], [5.97, 5.375, 7.517], [7.142, 5.053, 6.454], [4.232, 3.837, 13.009], [5.689, 0.572, 6.188], [8.088, 7.968, 7.051], [10.138, 7.206, 8.485], [10.519, 1.83, 10.918], [0.33, 3.279, 11.536], [6.337, 4.452, 10.508], [8.391, 1.663, 7.56], [4.332, 2.115, 10.328], [6.766, 9.087, 9.037], [2.854, 0.858, 6.233], [1.548, 0.157, 5.561], [4.211, 0.313, 5.518], [1.161, 1.014, 10.081], [9.838, 7.064, 10.065], [7.682, 2.085, 12.357], [3.124, 2.247, 11.405], [8.022, 10.106, 11.312], [10.321, 5.516, 10.316], [4.683, 4.481, 7.07], [0.319, 7.466, 12.696], [9.466, 10.698, 15.332], [3.517, 8.236, 19.028], [9.301, 2.148, 9.892], [3.076, 2.492, 6.308], [7.887, 3.673, 12.671], [8.296, 7.545, 10.438], [6.43, 4.784, 8.953], [0.278, 7.901, 11.111], [9.149, 4.119, 7.966], [2.756, 3.394, 12.474], [2.651, 0.53, 7.843], [2.285, 4.725, 11.624], [9.586, 7.378, 6.952], [9.504, 0.503, 5.527], [8.792, 3.213, 5.527], [6.974, 1.133, 5.337], [4.749, 0.539, 10.514], [6.045, 9.573, 6.682], [4.968, 10.065, 11.822], [5.433, 1.809, 7.224], [8.686, 4.574, 6.472], [10.055, 0.895, 12.125], [8.483, 0.666, 12.462], [0.659, 4.865, 11.541], [1.196, 0.878, 8.477], [5.624, 3.011, 10.705], [10.424, 8.464, 6.055], [8.766, 3.462, 20.912], [2.014, 5.825, 20.13], [3.488, 2.966, 19.107], [8.765, 7.323, 19.268], [10.503, 2.024, 22.689], [3.57, 4.576, 20.38], [6.851, 5.017, 16.475], [1.866, 0.651, 20.323], [5.301, 2.012, 19.004], [10.437, 4.706, 20.362], [10.501, 10.127, 20.319], [7.011, 10.09, 20.444], [7.003, 5.803, 24.077], [1.664, 3.393, 20.804], [5.254, 9.755, 24.442], [5.158, 5.859, 20.678], [5.255, 8.387, 22.971], [8.778, 5.924, 20.732], [3.499, 4.552, 22.491], [7.003, 7.271, 22.683], [10.506, 4.552, 22.494], [10.503, 5.801, 24.08], [3.501, 2.023, 22.686], [8.78, 1.834, 18.372], [5.25, 4.506, 24.442], [1.756, 9.752, 24.443], [8.692, 0.71, 20.223], [10.502, 7.271, 22.687], [5.228, 0.649, 20.537], [1.755, 4.505, 24.454], [1.752, 1.694, 24.504], [8.753, 1.698, 24.503], [7.061, 6.104, 18.942], [8.749, 6.95, 24.501], [7.01, 4.55, 22.494], [5.254, 1.696, 24.496], [4.339, 5.554, 18.249], [5.254, 3.137, 22.97], [7.01, 9.8, 22.488], [1.555, 2.222, 18.993], [1.752, 8.386, 22.969], [1.752, 6.948, 24.501], [8.754, 8.388, 22.969], [1.512, 7.46, 19.036], [10.338, 3.292, 18.933], [10.402, 8.688, 18.973], [5.056, 2.819, 17.026], [1.715, 8.645, 20.783], [10.503, 11.048, 24.074], [3.528, 9.888, 20.316], [7.096, 3.073, 18.921], [10.398, 6.16, 18.813], [3.505, 7.272, 22.687], [7.005, 11.052, 24.073], [10.505, 9.801, 22.487], [5.35, 3.327, 20.767], [7.112, 4.597, 20.394], [8.714, 8.698, 20.861], [1.752, 3.139, 22.978], [8.755, 3.141, 22.976], [3.502, 11.048, 24.073], [8.758, 4.506, 24.453], [10.624, 1.289, 15.159], [5.286, 8.619, 20.839], [3.502, 5.8, 24.078], [7.007, 2.022, 22.684], [9.013, 3.103, 16.709], [5.255, 6.948, 24.504], [8.756, 9.755, 24.444], [5.362, 7.237, 19.263], [3.502, 9.8, 22.486], [3.884, 1.818, 14.796], [6.858, 4.739, 13.542], [5.741, 10.555, 16.021], [9.421, 7.841, 13.406], [10.108, 9.216, 15.495], [5.626, 1.323, 14.71], [6.962, 9.383, 17.109], [7.213, 8.543, 15.194], [8.879, 7.767, 15.269], [10.575, 0.838, 18.552], [3.825, 10.652, 18.359], [4.485, 5.267, 15.143], [6.809, 11.014, 18.41], [4.024, 7.012, 13.133], [9.099, 3.751, 13.727], [8.264, 4.145, 15.455], [5.303, 8.358, 17.232], [9.119, 5.89, 15.495], [8.453, 10.729, 14.025], [5.052, 5.452, 13.231], [1.867, 2.775, 16.933], [1.948, 1.824, 15.399], [2.405, 10.663, 16.155], [5.082, 4.635, 16.778], [8.45, 8.044, 17.22], [2.017, 8.055, 17.126], [8.496, 0.386, 16.649], [6.996, 8.645, 19.007], [3.434, 9.216, 16.924]]}, "run_times": ["melt and quench of 2 cells with the learned potential PET-MAD, 64 runs (172 atoms): 2,169 to 5,211 s each on 4 vCPUs (AMD EPYC, Intel Xeon).", "r²SCAN relaxation, 128 runs (172 atoms): 123 to 933 s each on 16 vCPUs (AMD EPYC, Intel Xeon).", "HSE06 single point, 4 runs (172 atoms): 501 to 856 s each on 16 vCPUs (AMD EPYC, Intel Xeon)."]}